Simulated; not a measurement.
{"formula": "RhSi", "space_group": "P2_1/c", "property": "optical response and colour of a metal", "method": {"name": "r²SCAN", "program": "dft", "known_error": "In our tests on 21 metals, its reflectance near 633 nm missed the measured one by 4 percentage points in the median, but by 19 to 28 in copper, TiN and AuAl₂, and in an earlier test by 38 in VN."}, "notes": ["The spectrum is that of independent particles, without local fields or spin–orbit coupling. The free electrons' damping isn't calculated, but taken as 0.1 eV. The transitions between bands are smeared by 0.1 eV, and their lifetimes, which would smooth peaks and dips, are left out.", "A reflectance is a flat surface's at normal incidence, and the colour is that of its mirror reflection in daylight. They and ε are means over polarisations. The film is free-standing and has that mean ε, and the sunlight is AM1.5G. The sphere is far smaller than the wavelength, and a value for a range is a mean over photon energy.", "The remaining notes are on the crystal's structure and ground state.", "A real form can lie above another if it is made at high pressure or temperature. DFT can also misrank two forms, as r²SCAN puts rutile above anatase, and hcp Co above bcc."], "caution": "The crystal's structure or ground state is in some doubt; see the notes after the results.", "structure": {"cell": {"a": 4.563, "b": 4.567, "c": 5.584, "beta": 114.92}, "sites": [["Rh", "4e", 0.2, 0.1432, 0.3802], ["Si", "4e", 0.2851, 0.646, 0.5555]], "relaxed_in": "r²SCAN", "starting_structure": "a measured one from the Crystallography Open Database"}, "values": {"unscreened_plasma_energy_of_free_electrons_eV": null, "polarisation_of_plasmon_and_onset": "none, as they are those of the mean ε", "lowest_plasmon_eV": null, "interband_onset_eV": 0.51, "reflectance_percent": {"450 nm": 47, "550 nm": 48, "633 nm": 50, "650 nm": 50}, "permittivity_at_633_nm": {"ε1": 12, "ε2": 20}, "interband_ε2": {"0.5 eV": 0.82, "0.75 eV": 9.9, "1 eV": 20, "1.25 eV": 28, "1.5 eV": 24, "2 eV": 20, "3 eV": 17, "5 eV": 10}, "colour_CIELAB": {"L*": 75, "a*": 1, "b*": 2, "C*": 2}, "sunlight_absorbed_by_an_opaque_piece_percent": 49, "daylight_through_a_10_nm_film_percent": 23, "width_of_hyperbolic_range_eV": 0.0, "absorption_of_a_small_sphere_in_water_um2_per_um3": {"400 to 700 nm": 10, "700 to 1350 nm": 2.8}, "mean_interband_ε2_from_800_to_2500_nm": 18}, "ground_state": {"method": "r²SCAN", "program": "dft", "energy_above_hull_meV_per_atom": 24, "magnetic_order": "none"}, "notes_on_the_results": {"notes": ["In this method it is a semimetal, whose few free carriers depend on how the Fermi level is smeared. Their plasma energy comes out about 1.4 eV (1.7 nearly perpendicular to the ab plane, 1.3 along b and 1.2 at 5° from a), which is too rough to count as a value, and the plasmon gets none either.", "Up to 8 eV, the mean ε₂ of the transitions between bands has a local peak of 28 at 1.2 eV. It first reaches 1 at 0.51 eV.", "At 633 nm, depending on the polarisation, the reflectance runs from 49 to 52%, a contrast of 3 points.", "The absorption of a small sphere of it in water has no strong, clear peak between 0.5 and 5 eV, but rises to 36 μm² per μm³ by 5 eV. The sphere's plasmon needs ε₁ near −3.5 and a small ε₂.", "From 6.84 eV to 7.38 eV, ε₁ is negative for one polarisation and positive for another. But to count as hyperbolic it has to be larger in size than ε₂ in both, and no such range is 0.05 eV wide. Within that stretch it comes nearest at 7.04 eV, where ε is −1.2 + 12i along b and 1.1 + 11i at 17° from c.", "The remaining notes are on the crystal's structure and ground state.", "The crystal lies 24 meV per atom above another structure of this formula, one from the Materials Project in space group Pnma."]}, "run_times": {"this_property": ["r²SCAN single point with independent-particle optics (8 atoms, 576 k-points, 54 empty bands): 24 min on 4 vCPUs (AMD EPYC)."]}}